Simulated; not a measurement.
{"material": "HfB₂ on ZnO(10-10)", "family": "contacts to zinc oxide and gallium oxide", "design": {"semiconductor": "ZnO", "face": "(10-10)", "contact": "HfB2"}, "name": "HfB₂ on ZnO(10-10)", "semiconductor": "ZnO", "semiconductor_face": "(10-10)", "contact": "HfB2", "contact_structure": "AlB₂ type", "contact_space_group": "P6/mmm", "spin": "none, so any magnetic order is left out", "terminating_element": null, "segregated_element": null, "method": "Periodic cells of alternating semiconductor and contact, each with two interfaces and its own orientation of the contact, which takes the strain. The learned potential PET-MAD chose each cell's endings and arrangement. Our DFT code then relaxed all but the semiconductor's middle in r²SCAN (PAW, 480 eV). A barrier joins r²SCAN's Fermi level to the bulk's HSE06 band edges through the electrostatic potential in that middle, with spin–orbit coupling in the valence edge. It and the interface energy are means of the cell's two interfaces. The interface energy is against the bulk semiconductor and the strained contact, whose strain energy is the learned potential's, at the chemical potentials given, which are in the middle of any range that is left free, and against the pure element for any added atoms. That with no reservoir has each cell at the potentials that favour it least, of those that the two crystals allow. A relaxation has settled once its forces are under 0.12 eV/Å and the next step promises under 0.03 eV, or once they are under 0.35 eV/Å and two steps have gained under 0.03 eV.", "check_against_measurements": {"summary": "This method failed its comparison with measurements on such contacts. Against published electron barriers of 28 contacts on ZnO and β-Ga₂O₃, it was 0.57 eV off (root mean square), and 0.28 eV too low on average. The difference between two contacts was 0.75 eV off, which is worse than the 0.25 eV of predicting none, as it makes barriers vary with the metal far more than measured ones do. Compounds and interface energies are unchecked. That comparison came before the search was made to favour stoichiometric faces, and a rerun of most of its cases was still worse than predicting none. The calculated gaps of ZnO and β-Ga₂O₃ are only 2.50 and 4.19 eV, against a measured 3.35 (as quoted in Allen's thesis, University of Canterbury, 2008) and 4.88 (as quoted by Mock et al., Physical Review B 96, 245205, 2017), so hole barriers are probably too low. So these values are this method's, and aren't known to be a real contact's.", "properties": {}}, "notes": ["every interface is clean and at 0 K; the search lets the outer 3 to 4 Å of each crystal mix, which for a reactive metal can take up most or all of the contact, as that may be only 11 Å thick", "the search is short and can miss the lowest arrangement, and the barriers have no image lowering or band bending", "the k-mesh is shifted to leave out the zone's centre, so states at a band's very edge aren't sampled; a negative barrier means that the Fermi level lies in the band, and its size is rough", "VASP supplied the band edges' small steps from the k-mesh to the true extrema, and the spin–orbit shift", "in choosing the cells, any more or less O than a stoichiometric face has was priced at whichever end of the semiconductor's range of chemical potentials favours it least"], "caution": "Some of these results are doubtful; see the notes after them.", "electron_barrier_eV": 0.07, "hole_barrier_eV": 2.43, "hse06_band_gap_eV": 2.5, "interface_energy_J_per_m2": -1.26, "interface_energy_with_no_reservoir_J_per_m2": 1.8, "values_are": "means over the cells", "cells_without_a_result": 0, "barrier_standard_error_eV": 0.27, "barrier_standard_error_is": "from the 0.27 eV by which such a contact's cells usually scatter", "chemical_potentials_against_the_elements_eV": {"Zn": -1.64, "O": -1.64, "Hf": -1.6, "B": -0.8}, "cells": [{"contact_face": "(0001)", "contact_strains_percent": [3.3, -3.8], "area_angstrom2": 33.8, "formula": "B32Hf21O35Zn32", "electron_barrier_eV": 0.07, "hole_barrier_eV": 2.43, "interface_energy_J_per_m2": -1.26, "rough_electron_barriers_at_the_semiconductors_upper_and_lower_faces_from_the_field_in_its_middle_eV": [0.27, -0.12], "depth_of_the_deepest_atom_whose_bonding_differs_from_the_bulks_angstrom": 3.7, "k_mesh": [6, 6, 1], "largest_force_eV_per_angstrom": 0.138, "relaxation_settled": true, "thickest_mixed_layer_angstrom": 2.2, "contact_atoms": 53, "contact_atoms_over_3.6_angstrom_from_the_semiconductors": 29, "structure_from_the_learned_potential": {"lattice_angstrom": [[3.239, 5.226, 0.0], [-3.239, 5.226, 0.0], [-0.109, -2.197, 40.221]], "species": ["B", "B", "B", "B", "B", "B", "B", "B", "Hf", "Hf", "Hf", "Hf", "O", "O", "O", "Zn", "Zn", "Zn", "O", "O", "Zn", "O", "O", "Zn", "O", "Zn", "Zn", "O", "O", "O", "Zn", "Zn", "Zn", "O", "Zn", "O", "Zn", "O", "Zn", "O", "Zn", "O", "Zn", "O", "Zn", "O", "Zn", "O", "Zn", "O", "Zn", "O", "Zn", "O", "Zn", "O", "Zn", "O", "Zn", "O", "Zn", "O", "Zn", "O", "Zn", "Zn", "O", "O", "Zn", "O", "Zn", "Zn", "Hf", "O", "Zn", "Zn", "O", "O", "O", "O", "Hf", "Hf", "Hf", "Hf", "B", "B", "B", "B", "B", "B", "B", "B", "Hf", "Hf", "Hf", "Hf", "B", "B", "B", "B", "B", "B", "B", "B", "Hf", "Hf", "Hf", "Hf", "B", "B", "B", "B", "B", "B", "B", "B", "Hf", "Hf", "Hf", "Hf"], "cartesian_positions_angstrom": [[-0.006, 7.861, -15.345], [-1.621, 5.255, -15.32], [1.609, 5.256, -15.321], [-0.006, 2.644, -15.297], [-0.004, 9.607, -15.278], [1.605, 6.991, -15.269], [-1.615, 6.991, -15.268], [-0.005, 4.388, -15.266], [1.657, 3.535, -13.609], [-1.667, 3.534, -13.607], [-0.005, 0.902, -13.6], [-0.005, 6.143, -13.544], [-0.005, 7.928, -12.473], [1.626, 5.303, -12.339], [-1.637, 5.303, -12.339], [0.0, 2.79, -11.451], [1.605, 5.127, -10.29], [-1.61, 5.127, -10.289], [1.456, 3.161, -10.139], [-1.461, 3.162, -10.139], [-0.002, 7.812, -9.504], [-0.002, 5.836, -9.434], [-0.003, 0.525, -9.399], [-0.003, 2.447, -8.96], [-0.0, 8.393, -7.554], [-0.001, 5.261, -7.505], [-0.002, 10.353, -7.454], [-0.001, 3.294, -7.284], [-1.634, 5.845, -6.572], [1.631, 5.845, -6.572], [1.571, 7.825, -6.493], [-1.572, 7.825, -6.494], [1.618, 5.236, -4.667], [1.629, 3.257, -4.662], [-1.619, 5.236, -4.667], [-1.628, 3.258, -4.661], [0.0, 2.62, -3.74], [0.0, 0.64, -3.74], [0.0, 7.846, -3.74], [0.0, 5.866, -3.74], [0.0, 0.008, -1.87], [0.0, 8.479, -1.87], [0.0, 5.233, -1.87], [0.0, 3.253, -1.87], [1.619, 2.62, -0.935], [-1.619, 5.866, -0.935], [-1.619, 2.62, -0.935], [1.619, 5.866, -0.935], [-1.619, 5.233, 0.935], [-1.619, 3.253, 0.935], [1.619, 5.233, 0.935], [1.619, 3.253, 0.935], [0.0, 7.846, 1.87], [0.0, 5.866, 1.87], [0.0, 2.62, 1.87], [0.0, 0.64, 1.87], [0.0, 5.233, 3.74], [0.0, 3.253, 3.74], [0.0, 0.008, 3.74], [0.0, 8.479, 3.74], [-1.614, 2.631, 4.66], [1.614, 5.869, 4.69], [1.614, 2.611, 4.626], [-1.617, 5.858, 4.679], [1.439, 5.264, 6.555], [-1.402, 5.278, 6.558], [1.619, 3.26, 6.502], [-1.602, 3.283, 6.556], [-0.013, 7.609, 7.297], [-0.011, 0.631, 7.347], [0.024, 2.693, 7.531], [0.322, 5.66, 8.996], [0.054, 0.45, 9.342], [-1.457, 4.857, 9.359], [1.569, 3.348, 9.505], [-1.694, 2.848, 9.567], [-0.125, 0.52, 11.502], [1.483, 3.11, 11.581], [-1.733, 3.1, 11.605], [-0.103, 5.742, 11.658], [-1.727, 6.554, 12.771], [-0.121, 3.952, 12.77], [-0.123, 9.168, 12.786], [1.49, 6.553, 12.787], [-0.117, 2.183, 14.459], [-1.736, 4.795, 14.46], [-0.118, 7.407, 14.461], [1.5, 4.793, 14.462], [-0.118, 0.44, 14.511], [1.499, 3.052, 14.518], [-1.738, 3.053, 14.521], [-0.12, 5.664, 14.533], [-1.74, 6.536, 16.231], [-0.119, 3.922, 16.236], [-0.119, 9.148, 16.226], [1.503, 6.536, 16.234], [-0.117, 7.403, 17.97], [1.503, 4.79, 17.97], [-1.736, 4.79, 17.97], [-0.117, 2.177, 17.971], [-0.117, 5.663, 17.97], [1.502, 3.05, 17.97], [-1.737, 3.05, 17.97], [-0.117, 0.437, 17.969], [-1.736, 6.536, 19.709], [-0.117, 3.923, 19.71], [-0.117, 9.149, 19.709], [1.502, 6.536, 19.709], [-0.115, 7.405, 21.45], [1.504, 4.792, 21.448], [-1.735, 4.792, 21.448], [-0.115, 2.178, 21.446], [-0.116, 5.666, 21.446], [1.505, 3.052, 21.447], [-1.736, 3.052, 21.447], [-0.116, 0.439, 21.448], [-1.74, 6.538, 23.187], [-0.116, 3.923, 23.179], [-0.115, 9.154, 23.193], [1.509, 6.538, 23.187]]}, "structure_relaxed_in_r2scan": {"lattice_angstrom": [[3.239, 5.226, 0.0], [-3.239, 5.226, 0.0], [-0.092, -2.204, 40.318]], "species": ["B", "B", "B", "B", "B", "B", "B", "B", "Hf", "Hf", "Hf", "Hf", "O", "O", "O", "Zn", "Zn", "Zn", "O", "O", "Zn", "O", "O", "Zn", "O", "Zn", "Zn", "O", "O", "O", "Zn", "Zn", "Zn", "O", "Zn", "O", "Zn", "O", "Zn", "O", "Zn", "O", "Zn", "O", "Zn", "O", "Zn", "O", "Zn", "O", "Zn", "O", "Zn", "O", "Zn", "O", "Zn", "O", "Zn", "O", "Zn", "O", "Zn", "O", "Zn", "Zn", "O", "O", "Zn", "O", "Zn", "Zn", "Hf", "O", "Zn", "Zn", "O", "O", "O", "O", "Hf", "Hf", "Hf", "Hf", "B", "B", "B", "B", "B", "B", "B", "B", "Hf", "Hf", "Hf", "Hf", "B", "B", "B", "B", "B", "B", "B", "B", "Hf", "Hf", "Hf", "Hf", "B", "B", "B", "B", "B", "B", "B", "B", "Hf", "Hf", "Hf", "Hf"], "cartesian_positions_angstrom": [[-0.002, 7.862, -15.356], [-1.618, 5.257, -15.332], [1.615, 5.257, -15.332], [-0.002, 2.648, -15.316], [-0.002, 9.605, -15.302], [1.61, 6.991, -15.267], [-1.613, 6.991, -15.267], [-0.002, 4.387, -15.253], [1.671, 3.539, -13.61], [-1.674, 3.539, -13.61], [-0.002, 0.891, -13.596], [-0.002, 6.143, -13.531], [-0.002, 7.955, -12.449], [1.653, 5.358, -12.319], [-1.656, 5.358, -12.319], [-0.002, 2.867, -11.442], [1.612, 5.167, -10.313], [-1.615, 5.167, -10.313], [1.444, 3.207, -10.099], [-1.446, 3.207, -10.099], [-0.001, 7.845, -9.556], [-0.001, 5.868, -9.433], [-0.001, 0.55, -9.38], [-0.001, 2.471, -8.942], [-0.001, 8.396, -7.54], [-0.001, 5.281, -7.53], [-0.001, 10.351, -7.473], [-0.001, 3.316, -7.253], [-1.636, 5.852, -6.571], [1.634, 5.852, -6.571], [1.57, 7.832, -6.497], [-1.572, 7.832, -6.498], [1.618, 5.237, -4.68], [1.629, 3.259, -4.65], [-1.618, 5.237, -4.68], [-1.63, 3.259, -4.65], [0.0, 2.62, -3.74], [0.0, 0.64, -3.74], [0.0, 7.846, -3.74], [0.0, 5.866, -3.74], [0.0, 0.008, -1.87], [0.0, 8.479, -1.87], [0.0, 5.233, -1.87], [0.0, 3.253, -1.87], [1.619, 2.62, -0.935], [-1.619, 5.866, -0.935], [-1.619, 2.62, -0.935], [1.619, 5.866, -0.935], [-1.619, 5.233, 0.935], [-1.619, 3.253, 0.935], [1.619, 5.233, 0.935], [1.619, 3.253, 0.935], [0.0, 7.846, 1.87], [0.0, 5.866, 1.87], [0.0, 2.62, 1.87], [0.0, 0.64, 1.87], [0.0, 5.233, 3.74], [0.0, 3.253, 3.74], [0.0, 0.008, 3.74], [0.0, 8.479, 3.74], [-1.613, 2.618, 4.651], [1.623, 5.866, 4.649], [1.615, 2.614, 4.65], [-1.629, 5.864, 4.647], [1.389, 5.262, 6.541], [-1.424, 5.273, 6.547], [1.633, 3.261, 6.544], [-1.626, 3.277, 6.543], [0.018, 7.432, 7.157], [-0.047, 0.635, 7.335], [0.0, 2.678, 7.477], [0.248, 5.89, 9.516], [0.011, 0.441, 9.339], [-1.484, 4.89, 9.286], [1.353, 3.484, 9.597], [-1.558, 2.922, 9.596], [-0.101, 0.561, 11.459], [1.523, 3.133, 11.56], [-1.704, 3.134, 11.578], [-0.073, 5.778, 11.578], [-1.698, 6.556, 12.782], [-0.093, 3.949, 12.792], [-0.087, 9.164, 12.784], [1.524, 6.557, 12.797], [-0.088, 2.182, 14.454], [-1.709, 4.793, 14.461], [-0.091, 7.407, 14.464], [1.529, 4.791, 14.46], [-0.089, 0.442, 14.518], [1.53, 3.055, 14.528], [-1.711, 3.056, 14.532], [-0.09, 5.669, 14.532], [-1.711, 6.526, 16.251], [-0.091, 3.913, 16.256], [-0.091, 9.14, 16.249], [1.529, 6.526, 16.251], [-0.092, 7.393, 18.001], [1.528, 4.779, 18.002], [-1.712, 4.78, 18.002], [-0.092, 2.166, 18.0], [-0.092, 5.658, 18.01], [1.528, 3.045, 18.012], [-1.712, 3.045, 18.012], [-0.092, 0.431, 18.014], [-1.712, 6.522, 19.755], [-0.093, 3.911, 19.756], [-0.093, 9.134, 19.754], [1.527, 6.522, 19.755], [-0.093, 7.393, 21.505], [1.527, 4.779, 21.506], [-1.713, 4.779, 21.506], [-0.093, 2.164, 21.505], [-0.093, 5.658, 21.499], [1.527, 3.045, 21.496], [-1.713, 3.045, 21.497], [-0.093, 0.43, 21.491], [-1.716, 6.523, 23.255], [-0.093, 3.91, 23.24], [-0.093, 9.141, 23.263], [1.529, 6.523, 23.255]]}}], "notes_on_the_results": {"notes": ["in cell 1 the two interfaces together hold much more O than the semiconductor's formula gives, as the search could add and remove atoms; a real contact with less O to draw on could have another barrier", "at electron barriers under 0.37 eV the Fermi level is inside r²SCAN's own conduction band, whose electrons may hold the barrier up", "in its cell the two crystals have mixed, so the interface isn't abrupt: the barrier there is that of the mixed layer found, and not of the contact's own crystal and face, and the interface energy includes the heat of that reaction, as far as this thin cell and short search let it go", "the search could add or remove atoms at the chemical potentials given, as if from a reservoir, and the interface energy includes what that gained; had the two crystals been their only source, with pure elements left over, the same cells would give 1.80 J/m², or less if those elements reacted in turn"]}, "run_times": ["structure search with the learned potential PET-MAD, 3 runs (119 to 211 atoms): 525 to 1,407 s each on 16 vCPUs (AMD EPYC, Intel Xeon).", "r²SCAN relaxation in our DFT code (120 atoms): 291 s on 16 vCPUs (Intel Xeon).", "r²SCAN single point in our DFT code (120 atoms): 498 s on 16 vCPUs (AMD EPYC)."]}